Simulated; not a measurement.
{"formula": "C8H8ClN3S", "space_group": "P-1", "property": "relaxed structure and formation energy", "method": {"name": "r²SCAN+rVV10", "program": "dft", "known_error": "On molecular and organic crystals with hydrogen in our tests, none with a Hubbard U, it put 14 formation energies 0.1 eV per atom below their measured enthalpies, and made volumes 5% too small, on average. Its competing phases and elements may have used any of our builds. Put on one zero, their energies agreed within 0.13 meV per atom in nine of ten, but about one magnetic run in fifty ended in another state."}, "notes": ["The hull is built from a list of measured and predicted phases of these elements, in the same method. Most of those were relaxed by a learned potential and then loosely by DFT, which in a few left the potential's cell as it was.", "The formation energy leaves out zero-point energy, which matters with so much hydrogen, and in our tests those of compounds rich in N–H bonds lay 0.06 to 0.19 eV per atom below their measured enthalpies.", "The cohesive energy is relative to free atoms, and not to free molecules.", "An organic compound can lie far above the hull and still keep, since its bonds change only over high barriers.", "The groups are judged by their atoms' distances, and leave out bonds to metals.", "A label such as C1 counts that element's sites, in the structure's order.", "The formation energy is relative to graphite, H₂ molecules, N₂ molecules, orthorhombic S₈ and Cl₂ molecules.", "Our list of phases has no other structure of this formula, so none was compared.", "In a crystal of molecules, the gap in r²SCAN+rVV10 was typically 35 to 45% narrower than by G₀W₀ in our tests."], "structure": {"cell": {"a": 5.604, "b": 7.644, "c": 11.117, "alpha": 84.54, "beta": 76.42, "gamma": 78.2}, "sites": [["C", "2i", 0.033, 0.1673, 0.2894], ["C", "2i", 0.1783, 0.3084, 0.0799], ["C", "2i", 0.2265, 0.1939, 0.1811], ["C", "2i", 0.3387, 0.8809, 0.9251], ["C", "2i", 0.3676, 0.3279, 0.9774], ["C", "2i", 0.3917, 0.7664, 0.0239], ["C", "2i", 0.4183, 0.3162, 0.4458], ["C", "2i", 0.4693, 0.0981, 0.1762], ["H", "2i", -0.0105, 0.3789, 0.0817], ["H", "2i", 0.0785, 0.0543, 0.3533], ["H", "2i", 0.1514, 0.9542, 0.927], ["H", "2i", 0.1903, 0.5478, 0.4064], ["H", "2i", 0.3133, 0.9077, 0.549], ["H", "2i", 0.3304, 0.4137, 0.898], ["H", "2i", 0.499, 0.5139, 0.3182], ["H", "2i", 0.5093, 0.006, 0.2528], ["N", "2i", 0.1836, 0.73, 0.6894], ["N", "2i", 0.348, 0.7804, 0.5875], ["N", "2i", 0.3641, 0.4712, 0.3848], ["S", "2i", 0.211, 0.2353, 0.5642], ["Cl", "2i", 0.1557, 0.7423, 0.1536]], "relaxed_in": "r²SCAN+rVV10", "before_relaxation": {"source": "a measured one from the Crystallography Open Database", "space_group": "P-1", "cell": {"a": 5.761, "b": 7.833, "c": 11.202, "alpha": 83.85, "beta": 75.37, "gamma": 76.35}, "sites": [["C", "2i", 0.0261, 0.1628, 0.2926], ["C", "2i", 0.1739, 0.3055, 0.0849], ["C", "2i", 0.2209, 0.1905, 0.1845], ["C", "2i", 0.3492, 0.8836, 0.9217], ["C", "2i", 0.3612, 0.3261, 0.983], ["C", "2i", 0.4012, 0.7684, 0.0191], ["C", "2i", 0.4156, 0.3133, 0.4477], ["C", "2i", 0.4606, 0.0951, 0.1793], ["H", "2i", 0.0113, 0.3703, 0.0871], ["H", "2i", 0.0592, 0.0667, 0.3497], ["H", "2i", 0.1859, 0.947, 0.9241], ["H", "2i", 0.213, 0.53, 0.4058], ["H", "2i", 0.322, 0.892, 0.555], ["H", "2i", 0.3279, 0.4038, 0.9153], ["H", "2i", 0.471, 0.498, 0.3326], ["H", "2i", 0.494, 0.0145, 0.2456], ["N", "2i", 0.1883, 0.7347, 0.6878], ["N", "2i", 0.3536, 0.7855, 0.5853], ["N", "2i", 0.3634, 0.4664, 0.3873], ["S", "2i", 0.209, 0.2364, 0.5651], ["Cl", "2i", 0.1669, 0.744, 0.1487]]}}, "values": {"formation_energy_eV_per_atom": -0.034, "energy_above_hull_meV_per_atom": 273, "cohesive_energy_eV_per_atom": 4.75, "band_gap_eV": 2.62, "gap_is_direct": false, "least_direct_gap_eV": 2.73, "density_g_per_cm3": 1.57, "volume_Å3_per_atom": 10.78, "magnetic_order": "none", "covalent_groups_of_non_metals_per_formula_unit": {"C8H8ClN3S": 1}, "dimensions_of_bonding": 0, "is_polar": false, "nearest_neighbours_Å": {"H–N": 1.01, "C–H": 1.08, "C–N": 1.29, "C–C": 1.38, "C–S": 1.7, "C–Cl": 1.74}, "neighbours": {"C1": "1 H at 1.09 Å, 1 N at 1.29 Å and 1 C at 1.45 Å (N–C–C 122°)", "C2, C4, C5 and C8": "1 H at 1.08 to 1.09 Å and 2 C at 1.38 to 1.40 Å (C–C–C 119 to 121°)", "C3": "3 C (2 at 1.40 and 1 at 1.45 Å)", "C6": "2 C at 1.39 Å (121° apart) and 1 Cl at 1.74 Å", "C7": "2 N at 1.32 and 1.35 Å (118° apart) and 1 S at 1.70 Å", "H1, H2, H3, H6 and H8": "1 C at 1.08 to 1.09 Å", "H4 and H5": "1 N at 1.02 to 1.03 Å, facing 1 S at 2.46 to 2.48 Å (N–H···S 152 to 172°)", "H7": "1 N at 1.01 Å, facing 1 S at 3.28 Å (N–H···S 110°, beyond van der Waals contact), with 1 N to the side at 2.29 Å (N–H···N 101°)", "N1": "1 C at 1.29 Å and 1 N at 1.36 Å (C–N–N 115°)", "N2": "1 H at 1.03 Å, 1 C at 1.35 Å and 1 N at 1.36 Å (C–N–N 121°)", "N3": "2 H at 1.01 and 1.02 Å (120° apart) and 1 C at 1.32 Å", "S": "1 C at 1.70 Å", "Cl": "1 C at 1.74 Å"}, "lowest_mixture_of_other_formulas": [{"formula": "C", "share_of_atoms": 0.349}, {"formula": "NH4Cl", "space_group": "P-43m", "share_of_atoms": 0.286, "formation_energy_eV_per_atom": -0.706, "structure_is_from": "the Materials Project"}, {"formula": "C3H6N6", "space_group": "P2_1/c", "share_of_atoms": 0.159, "formation_energy_eV_per_atom": -0.23}, {"formula": "(NH4)2S5", "space_group": "P2_1/c", "share_of_atoms": 0.119, "formation_energy_eV_per_atom": -0.3, "structure_is_from": "the Materials Project"}, {"formula": "(NH4)2S", "space_group": "Fm-3m", "share_of_atoms": 0.087, "formation_energy_eV_per_atom": -0.377, "structure_is_from": "OQMD"}], "energy_above_that_mixture_meV_per_atom": 273}, "measured": ["Measured at 173 K: a = 5.761 Å, b = 7.833 Å, c = 11.202 Å, α = 83.85°, β = 75.37° and γ = 76.35° (Saeed et al., Acta Crystallographica E, 2011; COD 2229316). The relaxed volume is 4.7% smaller. In the measured cell, the relaxed fractional coordinates put every atom but H within 0.08 Å of its measured place, and every H within 0.25 Å. A measured place of H is often rough, above all where it was found with X-rays, which hardly see H and put it too near the atom that it is bonded to.", "Measured: volume 11.30 Å³/atom (173 K, diffraction)."], "notes_on_the_results": {"notes": ["DFT reaches this structure both by itself and after a learned potential has taken the relaxation's first steps. No distortion of lower symmetry was looked for, except any that an order of spins or orbitals brings, so the crystal may be unstable against one.", "The strongest bonds, judged by their lengths, form separate C₈H₈N₃SCl groups, and the shortest contact between those is H–H at 2.11 Å. Between atoms other than H it is C–N at 3.19 Å.", "No moments survive from a start with parallel spins.", "The band gap is indirect, from the zone-boundary point k = (0, 0.5, 0.5) to the zone-boundary point k = (0.5, 0.5, 0). The least direct gap lies at the zone-boundary point k = (0.5, 0.5, 0). Here k is in the reciprocal axes of the conventional cell."]}, "run_times": {"relaxation_and_ground_state": ["The learned potential PET-MAD, first guess at the structure, which DFT may not use (42 atoms): 30 s on 4 vCPUs (AMD EPYC).", "r²SCAN+rVV10 single point, 2 runs (42 atoms, 24 k-points, spin-polarised): 11 to 14 s each on 16 vCPUs (AMD EPYC).", "r²SCAN+rVV10 relaxation, 5 runs (42 atoms): from 11 s (24 k-points, 2 steps) to 33 s (24 k-points, 15 steps) on 16 vCPUs (AMD EPYC), summing to 94 s.", "r²SCAN+rVV10 single point with band energies, 4 runs (42 atoms, 24 k-points): from 5 s (bands at 15 k-points) to 18 s (bands at 114 k-points) on 16 vCPUs (AMD EPYC), summing to 44 s.", "Together these used 45 vCPU-minutes."]}}